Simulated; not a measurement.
{"formula": "Na2ErPuO6", "space_group": "R-3", "property": "refractive index and optical absorption", "method": {"name": "r²SCAN by independent particles, moved to HSE06's gap, without excitons, local fields, phonons or spin–orbit coupling", "program": "our DFT code", "known_error": "We have no test on magnets or with 4f electrons held in the core, and in our tests on 54 other crystals with direct gaps over 1.2 eV, it missed the refractive index measured below the gap by 3% on average."}, "notes": ["Spin–orbit coupling, which is left out, splits a partly filled f shell, and may change the gap and this spectrum markedly.", "The onsets share the error of HSE06's gap. We have no test on such magnets, and in our tests on four magnetic dioxides of actinides HSE06 missed the measured gap by 0.3 eV on average.", "The remaining notes are on the crystal's structure and ground state.", "Er is calculated as trivalent, with its 4f electrons held in the core, so their moment and levels are left out. Its PAW file is pslibrary's, regenerated with an added f projector that was set by agreement with VASP.", "A partly filled 5f shell has several states in r²SCAN, and a calculation can end in one that is up to 0.1 eV per atom above the lowest, with another gap and another ranking of the magnetic orders.", "r²SCAN puts the filled 5f levels of plutonium too high and the empty ones too low, so the real gap may be much wider than r²SCAN's, as it was by 1.5 to 2 eV in our tests of three dioxides.", "With spin–orbit coupling a gap in r²SCAN is usually too narrow, so it needn't be nearer the real one than the gap without.", "The ground state's values with spin–orbit coupling are our DFT code's without it, plus the changes that VASP finds in r²SCAN, since our DFT code can't add it with our PAW files that hold 4f electrons in the core.", "r²SCAN can choose the wrong magnetic order, or give one to a crystal that really has none."], "caution": "Some of these results are doubtful; see the notes after them.", "values": {"refractive_index_at_long_wavelengths": 2.14, "electronic_permittivity": 4.57, "refractive_index_at_589_nm": 2.26, "refractive_index_at_589_nm_by_polarisation": {"across c": 2.26, "along c": 2.27}, "birefringence_at_long_wavelengths": 0.013, "birefringence_at_589_nm": 0.019, "abbe_number": 11, "onset_of_direct_absorption_at_1_per_μm_eV": 3.29, "onset_above_band_gap_eV": 0.06, "onset_of_direct_absorption_at_10_per_μm_eV": 3.39, "direct_absorption_at_589_nm_per_μm": 0, "efficiency_of_an_ideal_solar_cell_0.5_μm_thick_by_direct_absorption_percent": 2.3}, "structure": {"cell": {"a": 5.745, "c": 14.215}, "sites": [["Na", "6c", 0, 0, 0.2613], ["Er", "3a", 0, 0, 0], ["Pu", "3b", 0, 0, 0.5], ["O", "18f", 0.0235, 0.419, 0.2479]], "relaxed_in": "r²SCAN", "starting_structure": "a calculated one from the Alexandria database"}, "ground_state": {"method": "r²SCAN", "program": "our DFT code", "energy_above_hull_meV_per_atom": 32, "magnetic_order_without_4f_moments": "antiferromagnetic"}, "notes_on_the_results": {"notes": ["Every transition is moved up by 1.11 eV, which makes the least direct gap 3.28 eV, as in HSE06. The band gap in HSE06 is 3.24 eV, and without phonons nothing is absorbed between the two.", "The transition across r²SCAN's least direct gap is weak: its Kane energy 2|p|²/m is 0.02 eV, as a mean over polarisations. The first transition at that point whose mean Kane energy is 1 eV or more lies 2.80 eV higher.", "The polarisations' onsets lie close together: their spread, from where one reaches 1 per μm to where all do, is 0.01 eV.", "Up to 10 eV, the mean ε₂, smoothed by 0.1 eV, has peaks of 5.9 at 3.8 eV, 6.1 at 6.2 eV, 4.4 at 7.7 eV and 4.0 at 8.8 eV.", "In a magnet one shift for all transitions is crude, and those within an ion's own shell, which colour many such crystals, are missing. With Pu, spin–orbit coupling could lower the edge by anything from almost nothing to about 1.2 eV, and no value from this spectrum is corrected for that. If p, d or f levels of Pu form a band edge, spin–orbit coupling mixes them, which can brighten a weak or forbidden transition, though not one that parity forbids. The 4f electrons of Er are held in the core, so every transition from or to them is missing, and the real crystal can absorb light below these onsets. r²SCAN misplaces the f levels of Pu, so the transitions from or to them are unreliable.", "The order of its spins splits polarisations that the given structure makes alike, so the spread of the onsets is unsure, and the birefringence may owe something to that order.", "The remaining notes are on the crystal's structure and ground state.", "The ground state's moments on plutonium are the spins alone, without the orbital moments that spin–orbit coupling brings. The real moments on plutonium, and their order, may be quite different, or they may vanish.", "The ground state's band edges weren't searched for again with spin–orbit coupling, so its gap with that may be too wide."]}, "run_times": {"this_property": ["Our DFT code, HSE06 single point with band energies, 2 runs (20 atoms, 32 k-points, bands at 6 k-points, spin-polarised): 5.0 to 9.6 min each on 16 vCPUs.", "Our DFT code, PBEsol+U single point, 2 runs (20 atoms, 12 k-points, spin-polarised): 15 to 23 s each on 4 vCPUs (Intel Xeon).", "Our DFT code, PBEsol+U search for the lowest filling of the orbitals (20 atoms, 12 k-points, spin-polarised, light settings): 63 s on 4 vCPUs (Intel Xeon).", "Our DFT code, r²SCAN single point with independent-particle optics, 2 runs (20 atoms, 200 k-points, spin-polarised): 2.7 min (1 k-point for the optics, 63 empty bands) and 22 min (93 empty bands, k·p interpolation between the k-points) on 16 vCPUs (Intel Xeon).", "Together these used 10 vCPU-hours."]}}